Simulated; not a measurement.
{"material": "amorphous As₄₄Si₂₀Se₃₆", "nominal_atomic_percent": {"As": 44.0, "Se": 36.0, "Si": 20.0}, "how_its_cells_were_made": "A learned potential (a NEP) cooled 6 melts of about 100 atoms (starting temperature 1200 K) at 0.7 K/ps, under 0.3 GPa, and another, PET-MAD, annealed them. VASP, in r²SCAN+rVV10 without spin, then relaxed each glass's atoms and volume at 0 K. The melts were cooled under a load, which was chosen to bring six trial glasses near their measured densities. So fast a quench leaves more disorder than a real glass has, and the composition may really crystallise or unmix.", "cells": 6, "density": {"method": "The volume that VASP's r²SCAN+rVV10 gave after the learned potential's quench.", "known_error": "It was about 4% under the measured density in 32 chalcogenide glasses and films.", "g_per_cm3": 3.9}, "thermal_conductivity": {"method": "Calculated by the harmonic theory of Allen and Feldman, in r²SCAN+rVV10 without spin, by our plane-wave PAW DFT code. That relaxed each cell's atoms again at its volume, to 0.003 eV/Å, and found its force constants by perturbation theory, at 300 eV and Γ. They were interpolated to 4×4×4 wavevectors, with the long-ranged forces of the Born charges. Those forces are left out in cell 5, where the filled and empty levels at that k-point, which may be a defect's, lie within 0.5 eV, and the levels there are smeared by 0.05 eV. A mode's diffusivity sums its couplings to the others by the heat flux, and we gave that sum's delta function a Gaussian's standard deviation of 0.5 to 0.52 meV, which is four spacings of the lower half of the modes. The modes have Bose–Einstein statistics, and the structure is frozen at every temperature. Anharmonicity, the long free paths of sound waves, any electrons' heat and a film's interfaces are left out.", "known_error": "It usually reads low, and it failed its check on changes. For about 35 chalcogenide glasses and films at room temperature, it gave a median of about 0.75 of the measured value, and 0.6 to 1.15 for eight in ten. Most bulk selenides read about 0.7, as did Ge₂Sb₂Te₅, the best-measured film, while one laboratory's films and two Te-rich glasses mostly read high. It followed the changes among bulk Ge–Ga–Se glasses, but among like tellurides it did worse than assuming none. Other temperatures are unchecked, and many such glasses soften or crystallise below 600 K.", "numerical_tests": "In tests on about ten chalcogenide cells, another k-point moved the value at 300 K by up to 4%, and the recommended 500 eV by about 1% at most. Leaving out the Born charges' forces lowered it by 2 to 6%. VASP's force constants, with our own sum, gave 7% more in one cell. Twice the atoms moved GeSe₂'s by −1 ± 3%.", "at_300_k_w_per_m_k": 0.144, "its_standard_error_over_the_cells": 0.006, "by_cell_at_300_k_w_per_m_k": {"1": 0.151, "2": 0.119, "3": 0.142, "4": 0.141, "5": 0.151, "6": 0.161}, "thermal_diffusivity_at_300_k_mm2_per_s": 0.109, "by_temperature_w_per_m_k": {"100 K": 0.126, "150 K": 0.135, "200 K": 0.14, "250 K": 0.142, "300 K": 0.144, "400 K": 0.146, "500 K": 0.147, "600 K": 0.147}}, "minimum_thermal_conductivity": {"method": "Cahill and Pohl's formula, for comparison, with the speeds of sound from Voigt's averages of VASP's r²SCAN+rVV10 elastic constants. For those a learned potential proposed how the ions follow a strain.", "known_error": "It reads high. For about 35 chalcogenides, the value at 300 K was a median 1.3 times the measured one, and 1.1 to 2.1 for eight in ten. Such cells' Young's moduli average about 14% under the measured ones, so the speeds are probably a little low.", "longitudinal_and_transverse_speeds_km_per_s": [2.47, 1.34], "at_300_k_w_per_m_k": 0.3, "at_high_temperature_w_per_m_k": 0.31}, "thermodynamics": {"method": "Our harmonic sums over the same r²SCAN+rVV10 modes of our DFT code, at constant volume.", "known_error": "They weren't checked against measurements. They leave out anharmonicity, expansion, the glass transition and the configurational entropy.", "heat_capacity_j_per_g_k": {"100 K": 0.222, "150 K": 0.277, "200 K": 0.309, "250 K": 0.328, "300 K": 0.34, "400 K": 0.353, "500 K": 0.359, "600 K": 0.363}, "vibrational_entropy_at_300_k_j_per_k_and_mole_of_atoms": 35.7, "zero_point_energy_mev_per_atom": 35.1}, "vibrations": {"method": "Our sums over the same harmonic r²SCAN+rVV10 modes and Allen–Feldman diffusivities of our DFT code, with the cells pooled. A participation ratio is 1 where all atoms share a mode's energy equally.", "known_error": "They weren't checked against measurements. In four cells of various glasses, VASP's wavenumbers agreed within about 5 cm⁻¹ (root mean square). So small a cell describes the lowest band poorly, and overstates a localised mode's participation ratio.", "columns": ["per cent of the modes", "their mean diffusivity in mm²/s", "per cent of the conductivity at 300 K", "their mean participation ratio at Γ", "per cent of the infrared intensity at Γ, by the Born charges of cells 1, 2, 3, 4 and 6"], "by_wavenumber_per_cm": {"0 to 50": [11.9, 0.336, 40.2, 0.4, 0.6], "50 to 100": [19.6, 0.175, 34.2, 0.41, 2.2], "100 to 150": [17.6, 0.091, 15.7, 0.36, 3.0], "150 to 200": [8.2, 0.027, 2.1, 0.16, 3.8], "200 to 250": [18.3, 0.019, 3.1, 0.13, 8.1], "250 to 300": [4.6, 0.008, 0.3, 0.06, 3.1], "300 to 350": [1.9, 0.009, 0.1, 0.05, 4.7], "350 to 400": [7.2, 0.041, 2.3, 0.07, 46.0], "400 to 450": [7.2, 0.03, 1.6, 0.07, 21.4], "450 to 500": [3.4, 0.016, 0.4, 0.05, 6.9], "500 to 550": [0.2, 0.0, 0.0, 0.02, 0.2]}}, "dielectric_response": {"method": "Perturbation theory in r²SCAN+rVV10 by our DFT code, on one shifted k-point, with the ions' part from the harmonic modes at Γ. One soft mode can dominate that part in a cell, so these are medians over cells 1, 2, 3, 4 and 6.", "known_error": "These weren't checked against measurements, and defect levels in a quenched cell's gap can inflate them. In 99 chalcogenide cells the electronic constant was a median 6% above that of a method in VASP, and the static one 9%. In cell 4, the program warned that the k-points may be too few for this response.", "electronic_dielectric_constant": 7.46, "static_dielectric_constant": 9.21, "mean_born_charges_e": {"As": 0.14, "Se": -1.29, "Si": 2.08}}, "run_times": ["r²SCAN+rVV10 relaxation, perturbation theory with a field and Allen–Feldman sums in our DFT code, 5 runs (100 atoms): 810 to 936 s each on 16 vCPUs (AMD EPYC).", "r²SCAN+rVV10 relaxation, perturbation theory and Allen–Feldman sums in our DFT code (100 atoms): 737 s on 16 vCPUs (AMD EPYC)."]}